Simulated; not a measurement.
{"subject": "A step of wet etching: the B–O bond of B(OH)F–OSi(OH)₃, attacked in water by HF, with 3 further water molecules", "context": "The cluster is a free molecule that stands for one site of borosilicate glass, with no lattice to hold it. The etchant is met in dilute HF. Clusters and etchants are crossed systematically, so this needn't be a workable etch, and one step's rate isn't a film's etch rate.", "cluster_smiles": "O[Si](O)(O)[O:2][B:1](O)F", "etchant_smiles": "[FH:3]", "numbered_atoms": "1 is the centre, 2 leaves it, and 3 or an atom like it attacks. Protons on N, O, S and halogens are free to move, so the names are of the starting forms.", "total_charge": 0, "method": {"search": "A learned potential (OrbMol-v2), with a correction for the solvent that we fitted to DFT, searched at random for the complexes, intermediates and saddles, with protons passing directly or by way of the other molecules. It kept only paths on which the named etchant breaks the named bond, though a water may bind the centre too, and which leave the cluster's other bonds whole. So an attack by another of the molecules, on another bond or on a capping group may be faster. Most of that search ran on a quicker network that we taught to copy the potential, which then refined the lowest. All structures are closed shells, so no path by way of radicals, or of the solid's own electrons and holes, was searched.", "structures_and_vibrations": "B3LYP-D4 in PySCF, in a C-PCM continuum of water with SMD's radii (but at least 2 Å for metals), then converged the lowest candidates, followed each saddle downhill to both its ends by relaxations in short steps, and gave the vibrations, by differences of its forces. Its basis is def2-SVP on H to F, and def2-TZVP on heavier atoms without the main groups' f functions, with diffuse functions on N, chalcogens and halogens. Every structure, vibration and energy here is from DFT or beyond. ", "energies": "Final energies are single points by PySCF, in the def2-TZVPD basis with density fitting, in SMD's continuum of water at 25 °C, with SMD18's radii for Br and I and at least 2 Å for each metal. Elements past Kr have def2's scalar-relativistic core potentials, and there is no other relativity, no spin–orbit coupling and no counterpoise correction. The second continuum is C-PCM, with 1.2 times the van der Waals radii (1.32 Å for H, and at least 2.4 Å for metals) and no surface tensions. The values in a vacuum are on the same structures. There most ions with two or more negative charges don't bind their last electrons, which only the basis holds in. CCSD(T) is a composite estimate of its basis limit in a vacuum, with ωB97M-V's solvation energy added: Hartree–Fock in quadruple zeta, MP2's correlation extrapolated from triple and quadruple zeta (both by PySCF), and Psi4's DLPNO-CCSD(T) less its local MP2 in triple zeta, with its normal cut-offs, but for a tight one on pairs and looser ones on triples. The bases are jun-cc-pV(n+d)Z for H, B to F and Al to Cl, cc-pwCVnZ for the d block, and aug-cc-pwCVnZ less its highest diffuse shell for the heavier p block, with core potentials from Cu on. The d block's outer cores and the heavier p block's d shells are correlated, and other cores are frozen. On 14 small reactions of ours, the local approximation was 0.014 eV (0.6% of their mean size) from canonical CCSD(T) on average, and at most 0.04 eV (3%), and bound every complex a little too weakly.", "charges_and_bond_orders": "Charges, Wiberg's bond orders (both in intrinsic atomic orbitals) and frontier levels are ωB97M-V's in SMD. Atoms are numbered by their lines in that point's own structure, and angles are in degrees.", "free_energies": "A free energy adds to each method's energy the zero-point and thermal terms of a rigid rotor and harmonic oscillator, with Grimme's free-rotor entropy for soft modes, at 1 mol/L. Each state is the lowest arrangement that was found for it, with no symmetry number or entropy of conformers, so values are for one bond. Changes of conformer and of hydrogen bonds, the moves of protons away from an intermediate's centre or within the reactants' and products' complexes, and a metal's uptake of water are all taken to be fast.", "barriers_and_rates": "The barrier is the largest rise in free energy along the path, from the separate reactants, their complex, or any intermediate that is reached before that rise's top. B3LYP-D4, with estimated thermal terms, judges which minima off the path are so reached. But where such a minimum seemed deep enough to raise the barrier, and its way in lay within about 30 kJ/mol of that top, ωB97M-V at 25 °C settles it for all methods. Every method's barrier is along the path that is lowest by ωB97M-V, which needn't be its own lowest. Rates are Eyring's, with no tunnelling or recrossing. The continuum is that of pure water at 25 °C at every temperature, which is a rough stand-in for a hot or concentrated bath, and its own entropy is counted in the energy. Bringing molecules together costs a gas's entropy here, so a barrier from the separate reactants probably grows too fast with temperature, by roughly 15 kJ/mol in 100 K, and these rates give no reliable activation energy."}, "known_errors": "These calculations missed their check against measurements, in every method. On 31 measured rates of molecules in water, ωB97M-V's barriers are 13 kJ/mol (17%) off on average, which is over a hundredfold in rate. It orders 49 of 53 clearly different pairs of molecules' rates rightly, but its differences are about as far off as the measured ones are large. Against 19 etch rates of Si, Ge and their compounds, each taken as one site's barrier, it's 27 kJ/mol (30%) off, and orders only 16 of 21 clear pairs rightly, so it doesn't predict selectivities. Its 22 activation energies are 30 kJ/mol (51%) too low on average. No molecule tested an oxidation, fluoride's attack on Si, or any bond of Si or Ge but Si–O, and nothing tested HfO₂, ZrO₂, a low-k film or any III–V compound but AlN. For four reactions of fluoroborates, ωB97M-V's barriers are 16 kJ/mol (17%) off on average. In our own tests, three new searches in place of the one, with an earlier and less thorough way of following them up, moved 102 barriers by 4 kJ/mol (6%) on average, 13 of them by over 10, and by at most 26. Converging and vibrating the structures again in a triple-zeta basis on every atom moved 21 smaller cases' barriers by 1.2 kJ/mol (1.4%) on average, and by at most 4. The forces leave out the grid's response. Adding it, on a finer grid, moved 34 structures' free energies by 0.3 kJ/mol on average (0.4% of a typical barrier), and by at most 3.", "separate_reactants": {"about": "The zero of every level is the cluster alone at 1 mol/L, and the etchant together with its waters at 1 mol/L, each in the continuum.", "cluster": {"centre": "B2", "centre's_charge": 1.08, "centre's_neighbours": [{"atoms": "B2–O4", "group": "O(Si), which leaves", "length_ang": 1.362, "bond_order": 0.97, "charge": -0.88, "hydrogen_bonds_accepted": 0}, {"atoms": "B2–O1", "group": "OH", "length_ang": 1.352, "bond_order": 1.04, "charge": -0.75, "hydrogen_bonds_accepted": 0, "angle_from_the_leaving_atom": 126}, {"atoms": "B2–F3", "group": "F", "length_ang": 1.349, "bond_order": 0.84, "charge": -0.45, "hydrogen_bonds_accepted": 0, "angle_from_the_leaving_atom": 117}], "highest_filled_eV": -11.726, "lowest_empty_eV": 0.464}, "etchant_with_its_waters": {"molecules": "HF + 3 H₂O", "highest_filled_eV": -11.694}}, "mechanism": "associative: the centre takes a new group, and the bond breaks afterwards", "lowest_path_found": [{"point": "the reactants' complex", "molecules": "BSiH₄O₅F + HF + 3 H₂O", "free_energy_at_25_C_kJ_per_mol": {"ωB97M-V": 14.6, "PBE0-D3(BJ)": 10.2, "r²SCAN-D4": 7.6, "LC-ωPBE-D3(BJ)": 14.5, "CCSD(T)": 19.8, "ωB97M-V in C-PCM": 16.3}, "energy_without_thermal_terms_by_ωB97M-V_kJ_per_mol": -39.1, "centre": "B6", "centre's_charge": 1.05, "centre's_neighbours": [{"atoms": "B6–O5", "group": "O(Si), which leaves", "length_ang": 1.362, "bond_order": 0.96, "charge": -0.89, "hydrogen_bonds_accepted": 0}, {"atoms": "B6–O7", "group": "OH", "length_ang": 1.344, "bond_order": 1.08, "charge": -0.75, "hydrogen_bonds_accepted": 0, "angle_from_the_leaving_atom": 124}, {"atoms": "B6–F8", "group": "F", "length_ang": 1.357, "bond_order": 0.83, "charge": -0.45, "hydrogen_bonds_accepted": 0, "angle_from_the_leaving_atom": 119}]}, {"point": "saddle 1", "what": "Between the two ends of its descents, B6–F9 forms and H22 moves from F9 to O10.", "unstable_mode_per_cm": "260i", "that_mode_mostly_changes": ["B6–F9"], "free_energy_at_25_C_kJ_per_mol": {"ωB97M-V": 32.9, "PBE0-D3(BJ)": 35.3, "r²SCAN-D4": 26.9, "LC-ωPBE-D3(BJ)": 36.5, "CCSD(T)": 43.1, "ωB97M-V in C-PCM": 47.5}, "energy_without_thermal_terms_by_ωB97M-V_kJ_per_mol": -33.1, "centre": "B6", "centre's_charge": 1.0, "centre's_neighbours": [{"atoms": "B6–O5", "group": "O(Si), which leaves", "length_ang": 1.388, "bond_order": 0.91, "charge": -0.9, "hydrogen_bonds_accepted": 0}, {"atoms": "B6–O7", "group": "OH", "length_ang": 1.369, "bond_order": 1.0, "charge": -0.77, "hydrogen_bonds_accepted": 0, "angle_from_the_leaving_atom": 121}, {"atoms": "B6–F8", "group": "F", "length_ang": 1.372, "bond_order": 0.79, "charge": -0.47, "hydrogen_bonds_accepted": 0, "angle_from_the_leaving_atom": 118}, {"atoms": "B6–F9", "group": "F", "length_ang": 2.009, "bond_order": 0.24, "charge": -0.59, "hydrogen_bonds_accepted": 2, "angle_from_the_leaving_atom": 98}], "other_changing_bonds": [{"atoms": "F9–H22", "length_ang": 1.336, "bond_order": 0.25}, {"atoms": "O10–H22", "length_ang": 1.072, "bond_order": 0.57}]}, {"point": "intermediate 1", "what": "an adduct", "molecules": "BSiH₄O₅F₂⁻ + H₃O⁺ + 2 H₂O", "free_energy_at_25_C_kJ_per_mol": {"ωB97M-V": -9.2, "PBE0-D3(BJ)": -10.5, "r²SCAN-D4": -16.0, "LC-ωPBE-D3(BJ)": -9.5, "CCSD(T)": -2.1, "ωB97M-V in C-PCM": -0.5}, "energy_without_thermal_terms_by_ωB97M-V_kJ_per_mol": -77.9, "centre": "B6", "centre's_charge": 1.01, "centre's_neighbours": [{"atoms": "B6–O5", "group": "O(Si), which leaves", "length_ang": 1.432, "bond_order": 0.8, "charge": -0.91, "hydrogen_bonds_accepted": 0}, {"atoms": "B6–O7", "group": "OH", "length_ang": 1.468, "bond_order": 0.75, "charge": -0.74, "hydrogen_bonds_accepted": 1, "angle_from_the_leaving_atom": 108}, {"atoms": "B6–F8", "group": "F", "length_ang": 1.423, "bond_order": 0.72, "charge": -0.52, "hydrogen_bonds_accepted": 0, "angle_from_the_leaving_atom": 111}, {"atoms": "B6–F9", "group": "F", "length_ang": 1.448, "bond_order": 0.67, "charge": -0.52, "hydrogen_bonds_accepted": 1, "angle_from_the_leaving_atom": 111}]}, {"point": "saddle 2", "what": "Between the two ends of its descents, H17 moves from O11 to O5.", "unstable_mode_per_cm": "471i", "that_mode_mostly_changes": ["O11–H17", "O5–H17"], "free_energy_at_25_C_kJ_per_mol": {"ωB97M-V": 5.8, "PBE0-D3(BJ)": 6.3, "r²SCAN-D4": -1.5, "LC-ωPBE-D3(BJ)": 6.8, "CCSD(T)": 13.4, "ωB97M-V in C-PCM": 10.3}, "energy_without_thermal_terms_by_ωB97M-V_kJ_per_mol": -55.6, "note": "By ωB97M-V, with the thermal terms, it lies under a neighbouring minimum, and so is no barrier from that side.", "centre": "B6", "centre's_charge": 1.03, "centre's_neighbours": [{"atoms": "B6–O5", "group": "OH(Si), which leaves", "length_ang": 1.541, "bond_order": 0.6, "charge": -0.82, "hydrogen_bonds_accepted": 0}, {"atoms": "B6–O7", "group": "OH", "length_ang": 1.436, "bond_order": 0.82, "charge": -0.78, "hydrogen_bonds_accepted": 1, "angle_from_the_leaving_atom": 111}, {"atoms": "B6–F8", "group": "F", "length_ang": 1.407, "bond_order": 0.74, "charge": -0.51, "hydrogen_bonds_accepted": 0, "angle_from_the_leaving_atom": 106}, {"atoms": "B6–F9", "group": "F", "length_ang": 1.404, "bond_order": 0.73, "charge": -0.5, "hydrogen_bonds_accepted": 0, "angle_from_the_leaving_atom": 107}], "other_changing_bonds": [{"atoms": "O5–H17", "length_ang": 1.167, "bond_order": 0.44}, {"atoms": "O11–H17", "length_ang": 1.257, "bond_order": 0.37}]}, {"point": "intermediate 2", "what": "an adduct", "molecules": "BSiH₅O₅F₂ + 3 H₂O", "free_energy_at_25_C_kJ_per_mol": {"ωB97M-V": 8.2, "PBE0-D3(BJ)": 10.2, "r²SCAN-D4": 3.4, "LC-ωPBE-D3(BJ)": 10.6, "CCSD(T)": 13.6, "ωB97M-V in C-PCM": 11.0}, "energy_without_thermal_terms_by_ωB97M-V_kJ_per_mol": -59.3, "centre": "B6", "centre's_charge": 1.04, "centre's_neighbours": [{"atoms": "B6–O5", "group": "OH(Si), which leaves", "length_ang": 1.562, "bond_order": 0.57, "charge": -0.78, "hydrogen_bonds_accepted": 0}, {"atoms": "B6–O7", "group": "OH", "length_ang": 1.429, "bond_order": 0.84, "charge": -0.78, "hydrogen_bonds_accepted": 1, "angle_from_the_leaving_atom": 110}, {"atoms": "B6–F8", "group": "F", "length_ang": 1.402, "bond_order": 0.75, "charge": -0.51, "hydrogen_bonds_accepted": 0, "angle_from_the_leaving_atom": 105}, {"atoms": "B6–F9", "group": "F", "length_ang": 1.398, "bond_order": 0.74, "charge": -0.5, "hydrogen_bonds_accepted": 0, "angle_from_the_leaving_atom": 105}]}, {"point": "saddle 3", "what": "Between the two ends of its descents, B6–O5 breaks.", "unstable_mode_per_cm": "87i", "that_mode_mostly_changes": ["O5–B6"], "free_energy_at_25_C_kJ_per_mol": {"ωB97M-V": 24.9, "PBE0-D3(BJ)": 31.0, "r²SCAN-D4": 24.0, "LC-ωPBE-D3(BJ)": 34.2, "CCSD(T)": 27.7, "ωB97M-V in C-PCM": 25.6}, "energy_without_thermal_terms_by_ωB97M-V_kJ_per_mol": -37.5, "centre": "B6", "centre's_charge": 1.09, "centre's_neighbours": [{"atoms": "B6–O5", "group": "OH(Si), which leaves", "length_ang": 2.206, "bond_order": 0.18, "charge": -0.88, "hydrogen_bonds_accepted": 0}, {"atoms": "B6–O7", "group": "OH", "length_ang": 1.352, "bond_order": 1.02, "charge": -0.77, "hydrogen_bonds_accepted": 1, "angle_from_the_leaving_atom": 99}, {"atoms": "B6–F8", "group": "F", "length_ang": 1.352, "bond_order": 0.83, "charge": -0.46, "hydrogen_bonds_accepted": 0, "angle_from_the_leaving_atom": 93}, {"atoms": "B6–F9", "group": "F", "length_ang": 1.349, "bond_order": 0.83, "charge": -0.46, "hydrogen_bonds_accepted": 0, "angle_from_the_leaving_atom": 96}]}, {"point": "the products' complex", "molecules": "SiH₄O₄ + BH₃O₂F₂ + 2 H₂O", "free_energy_at_25_C_kJ_per_mol": {"ωB97M-V": -10.2, "PBE0-D3(BJ)": -9.5, "r²SCAN-D4": -12.8, "LC-ωPBE-D3(BJ)": -10.0, "CCSD(T)": -7.6, "ωB97M-V in C-PCM": -4.9}, "energy_without_thermal_terms_by_ωB97M-V_kJ_per_mol": -71.7, "centre": "B6", "centre's_charge": 1.04, "centre's_neighbours": [{"atoms": "B6–O5", "group": "OH(Si), which leaves", "length_ang": 3.616, "bond_order": 0, "charge": -0.94, "hydrogen_bonds_accepted": 0}, {"atoms": "B6–O7", "group": "OH", "length_ang": 1.429, "bond_order": 0.83, "charge": -0.76, "hydrogen_bonds_accepted": 1}, {"atoms": "B6–F8", "group": "F", "length_ang": 1.405, "bond_order": 0.74, "charge": -0.51, "hydrogen_bonds_accepted": 0}, {"atoms": "B6–F9", "group": "F", "length_ang": 1.424, "bond_order": 0.7, "charge": -0.5, "hydrogen_bonds_accepted": 1}, {"atoms": "B6–O11", "group": "OH₂", "length_ang": 1.514, "bond_order": 0.63, "charge": -0.64, "hydrogen_bonds_accepted": 0}]}], "barrier": {"at_25_C_kJ_per_mol": {"ωB97M-V": 44.9, "PBE0-D3(BJ)": 50.6, "r²SCAN-D4": 46.7, "LC-ωPBE-D3(BJ)": 54.2, "CCSD(T)": 45.8, "ωB97M-V in C-PCM": 47.5}, "range_over_the_methods_kJ_per_mol": 9.3, "that_range_as_percent_of_ωB97M-V's_barrier": 21, "by_ωB97M-V_it_runs": "from intermediate 3, a side well that is reached more easily than that top, to saddle 3", "its_parts_by_ωB97M-V_kJ_per_mol": {"energy_in_a_vacuum": 32.0, "the_continuum": 14.0, "zero_point_energy": -2.3, "thermal_enthalpy": -0.2, "minus_T_times_entropy": 1.5}, "the_same_rise_by_the_structures'_B3LYP-D4_kJ_per_mol": 51.2}, "rates": [{"celsius": 25, "barrier_by_ωB97M-V_kJ_per_mol": 44.9, "log10_of_the_rate_per_second_with_1_mol_per_L_of_etchant": {"ωB97M-V": 4.9, "PBE0-D3(BJ)": 3.9, "r²SCAN-D4": 4.6, "LC-ωPBE-D3(BJ)": 3.3, "CCSD(T)": 4.8, "ωB97M-V in C-PCM": 4.5}}, {"celsius": 80, "barrier_by_ωB97M-V_kJ_per_mol": 45.2, "log10_of_the_rate_per_second_with_1_mol_per_L_of_etchant": {"ωB97M-V": 6.2, "PBE0-D3(BJ)": 5.3, "r²SCAN-D4": 5.9, "LC-ωPBE-D3(BJ)": 4.8, "CCSD(T)": 4.9, "ωB97M-V in C-PCM": 4.2}}], "another_path": {"mechanism": "associative: the centre takes a new group, and the bond breaks afterwards", "points": ["the reactants' complex", "saddle 1", "intermediate 1", {"point": "saddle 4", "what": "Between the two ends of its descents, B6–O5 breaks and H18 moves from O10 to O5.", "unstable_mode_per_cm": "90i", "that_mode_mostly_changes": ["O5–B6"], "free_energy_at_25_C_kJ_per_mol": {"ωB97M-V": 31.1, "PBE0-D3(BJ)": 36.3, "r²SCAN-D4": 29.4, "LC-ωPBE-D3(BJ)": 39.7, "CCSD(T)": 35.1, "ωB97M-V in C-PCM": 29.7}, "energy_without_thermal_terms_by_ωB97M-V_kJ_per_mol": -32.0, "centre": "B6", "centre's_charge": 1.08, "centre's_neighbours": [{"atoms": "B6–O5", "group": "OH(Si), which leaves", "length_ang": 2.133, "bond_order": 0.21, "charge": -0.87, "hydrogen_bonds_accepted": 0}, {"atoms": "B6–O7", "group": "OH", "length_ang": 1.356, "bond_order": 1.01, "charge": -0.77, "hydrogen_bonds_accepted": 1, "angle_from_the_leaving_atom": 100}, {"atoms": "B6–F8", "group": "F", "length_ang": 1.352, "bond_order": 0.82, "charge": -0.46, "hydrogen_bonds_accepted": 0, "angle_from_the_leaving_atom": 97}, {"atoms": "B6–F9", "group": "F", "length_ang": 1.354, "bond_order": 0.82, "charge": -0.46, "hydrogen_bonds_accepted": 0, "angle_from_the_leaving_atom": 94}]}, "the products' complex"], "barrier_at_25_C_kJ_per_mol": {"ωB97M-V": 51.2, "PBE0-D3(BJ)": 56.0, "r²SCAN-D4": 52.1, "LC-ωPBE-D3(BJ)": 59.6, "CCSD(T)": 53.3, "ωB97M-V in C-PCM": 47.5}}, "other_minima": [{"point": "intermediate 3", "what": "an adduct", "molecules": "BSiH₅O₅F₂ + 3 H₂O", "free_energy_at_25_C_kJ_per_mol": {"ωB97M-V": -20.1, "PBE0-D3(BJ)": -19.6, "r²SCAN-D4": -22.7, "LC-ωPBE-D3(BJ)": -19.9, "CCSD(T)": -18.2, "ωB97M-V in C-PCM": -16.3}, "energy_without_thermal_terms_by_ωB97M-V_kJ_per_mol": -83.5, "centre": "B6", "centre's_charge": 1.04, "centre's_neighbours": [{"atoms": "B6–O5", "group": "O(Si), which leaves", "length_ang": 1.426, "bond_order": 0.81, "charge": -0.92, "hydrogen_bonds_accepted": 0}, {"atoms": "B6–O7", "group": "OH₂", "length_ang": 1.529, "bond_order": 0.62, "charge": -0.64, "hydrogen_bonds_accepted": 0, "angle_from_the_leaving_atom": 111}, {"atoms": "B6–F8", "group": "F", "length_ang": 1.406, "bond_order": 0.73, "charge": -0.51, "hydrogen_bonds_accepted": 0, "angle_from_the_leaving_atom": 111}, {"atoms": "B6–F9", "group": "F", "length_ang": 1.409, "bond_order": 0.73, "charge": -0.51, "hydrogen_bonds_accepted": 0, "angle_from_the_leaving_atom": 113}]}], "net_reaction": {"about": "That bond's reaction with the neutral reagent, between separate molecules in the continuum with no explicit water, each at 1 mol/L but for water, which is pure. Against eight measured equilibria, ωB97M-V's net reactions are 28 kJ/mol (109%) too favourable for the four in which HF replaces a borate's OH, and 6 (47%) off on average for the rest. Against the NBS tables (Wagman et al., J. Phys. Chem. Ref. Data 11, Suppl. 2, 1982), ωB97M-V in SMD hydrates a lone HF 14 kJ/mol (43%) too weakly, and a water 4 kJ/mol (16%) too strongly, which by itself makes the side with HF too high.", "smiles": "F + OB(F)O[Si](O)(O)O >> OB(F)F + O[Si](O)(O)O", "free_energy_at_25_C_kJ_per_mol": {"ωB97M-V": -17.8, "PBE0-D3(BJ)": -17.0, "r²SCAN-D4": -20.1, "LC-ωPBE-D3(BJ)": -16.6, "CCSD(T)": -16.7, "ωB97M-V in C-PCM": -11.1}, "energy_without_thermal_terms_by_ωB97M-V_kJ_per_mol": -8.6}, "other_saddles_or_held_points": {"about": "These are the structures' own B3LYP-D4 energies, with no thermal terms, above the reactants' complex. None is on the paths above.", "list": [{"between": ["intermediate 3", "intermediate 1"], "is_a_saddle": true, "energy_kJ_per_mol": -19.3, "changing_bonds_ang": ["O–H 1.16", "O–H 1.26"]}]}, "starts_in_the_search": 9710, "series": ["B–OSi(OH)₃, with OH or F on the centre, in which what changes is the number of F groups on the centre", "B(OH)F–OSi(OH)₃ with each etchant"], "structures_ang": {"the separate cluster": ["O 2.214 0.221 0.915", "B 1.408 1.236 0.529", "F 1.891 2.487 0.670", "O 0.155 1.106 0.010", "Si -0.837 -0.156 -0.343", "O -2.262 -0.012 0.423", "O 0.053 -1.451 0.114", "O -1.266 -0.151 -1.909", "H 1.799 -0.653 0.785", "H -2.289 -0.008 1.391", "H -0.277 -2.356 0.008", "H -0.589 -0.264 -2.593"], "the reactants' complex": ["O 0.733 -2.082 1.416", "Si 1.663 -0.975 0.691", "O 3.118 -0.939 1.421", "O 1.915 -1.237 -0.909", "O 0.891 0.471 0.722", "B 1.119 1.741 0.286", "O 0.176 2.698 0.238", "F 2.368 2.083 -0.117", "F -1.713 -2.266 0.515", "O -2.132 -0.375 -0.823", "O -2.289 1.766 0.862", "O -0.048 0.040 -2.431", "H -0.207 -2.185 1.112", "H 3.172 -0.975 2.389", "H 2.323 -2.064 -1.209", "H -0.727 2.389 0.503", "H -2.203 0.415 -0.229", "H -1.356 -0.210 -1.435", "H 0.699 -0.468 -2.044", "H -3.026 2.377 0.692", "H -2.392 1.494 1.789", "H -1.907 -1.373 -0.120", "H -0.176 -0.326 -3.320"], "saddle 1": ["O 1.529 -1.987 0.412", "Si 2.020 -0.462 0.071", "O 3.602 -0.250 0.427", "O 1.956 -0.129 -1.520", "O 1.058 0.568 0.904", "B 0.289 0.460 2.054", "O -0.722 1.345 2.316", "F 0.874 -0.105 3.159", "F -0.737 -1.186 1.533", "O -1.950 -0.447 -0.411", "O -1.888 2.167 -0.095", "O -0.469 -0.964 -2.539", "H 0.649 -1.994 0.858", "H 3.881 -0.328 1.352", "H 1.124 -0.388 -1.980", "H -1.092 1.750 1.504", "H -1.971 0.558 -0.348", "H -1.410 -0.675 -1.229", "H -0.446 -1.906 -2.775", "H -1.334 2.645 -0.734", "H -2.737 2.638 -0.081", "H -1.426 -0.802 0.454", "H -0.800 -0.510 -3.333"], "intermediate 1": ["O 0.829 -2.055 0.016", "Si 1.382 -0.838 -0.923", "O 0.545 -0.718 -2.343", "O 2.915 -1.223 -1.358", "O 1.220 0.608 -0.260", "B 1.202 1.372 0.951", "O 0.023 2.246 0.922", "F 2.386 2.148 1.087", "F 1.143 0.514 2.116", "O -1.066 -1.121 1.778", "O -1.947 0.421 -2.096", "O -2.041 0.900 0.415", "H 0.081 -1.861 0.626", "H 0.567 -1.469 -2.956", "H 3.533 -1.507 -0.668", "H -0.059 2.787 1.722", "H -0.384 -0.608 2.257", "H -1.553 -1.631 2.445", "H -2.030 0.684 -0.593", "H -2.622 -0.207 -2.396", "H -1.079 -0.018 -2.268", "H -1.822 0.054 0.914", "H -1.220 1.522 0.613"], "saddle 2": ["O -1.544 1.648 0.241", "Si -0.104 1.446 0.969", "O -0.180 0.475 2.277", "O 0.535 2.879 1.381", "O 0.967 0.707 -0.081", "B 1.145 0.952 -1.591", "O 0.413 -0.021 -2.353", "F 2.531 0.890 -1.830", "F 0.654 2.242 -1.848", "O -0.857 -2.009 1.192", "O 1.657 -1.547 0.470", "O -1.864 -0.748 -1.025", "H -1.886 0.850 -0.233", "H -0.511 -0.439 2.120", "H 0.020 3.506 1.911", "H 0.933 -0.822 -2.512", "H 1.350 -0.357 0.210", "H -1.297 -2.802 1.533", "H -1.347 -1.734 0.378", "H 2.281 -1.579 1.215", "H 0.799 -1.943 0.794", "H -2.600 -1.022 -1.593", "H -1.094 -0.572 -1.625"], "intermediate 2": ["O -1.573 1.702 0.314", "Si -0.154 1.471 1.058", "O -0.196 0.464 2.332", "O 0.371 2.938 1.495", "O 0.913 0.727 -0.027", "B 1.104 0.991 -1.554", "O 0.382 0.021 -2.318", "F 2.489 0.939 -1.768", "F 0.603 2.277 -1.776", "O -0.906 -1.971 1.244", "O 1.687 -1.550 0.607", "O -1.906 -0.669 -0.977", "H -1.908 0.919 -0.192", "H -0.498 -0.458 2.147", "H 1.168 3.029 2.039", "H 0.902 -0.780 -2.477", "H 1.289 -0.238 0.244", "H -1.415 -2.698 1.632", "H -1.394 -1.681 0.436", "H 0.819 -1.969 0.832", "H 2.022 -2.025 -0.170", "H -2.657 -0.924 -1.533", "H -1.142 -0.515 -1.589"], "saddle 3": ["O -1.887 -1.130 -2.755", "Si -1.512 -0.928 -1.178", "O -2.395 -2.003 -0.311", "O -1.882 0.632 -0.891", "O 0.066 -1.230 -0.823", "B 0.576 -1.647 1.283", "O -0.548 -1.176 1.869", "F 1.718 -0.926 1.225", "F 0.714 -2.981 1.134", "O 1.730 0.628 -1.682", "O -0.725 1.473 1.429", "O 1.743 2.275 0.556", "H -1.815 -2.013 -3.145", "H -2.172 -2.046 0.635", "H -1.526 1.030 -0.058", "H -0.599 -0.186 1.887", "H 0.739 -0.568 -1.168", "H 2.630 0.319 -1.865", "H 1.816 1.243 -0.916", "H -1.137 2.115 2.027", "H 0.161 1.841 1.188", "H 2.453 2.056 1.181", "H 1.851 3.223 0.376"], "the products' complex": ["O -0.643 4.148 0.928", "Si -0.513 2.566 0.552", "O -1.554 2.242 -0.669", "O 1.052 2.314 0.098", "O -0.768 1.637 1.857", "B -1.065 -1.485 0.055", "O -1.404 -0.902 1.315", "F -1.807 -2.633 -0.269", "F -1.258 -0.508 -0.963", "O 1.213 -3.110 -2.105", "O 0.387 -1.913 0.043", "O 2.114 -0.149 0.713", "H -1.514 4.512 1.148", "H -1.623 1.301 -0.922", "H 1.377 2.718 -0.721", "H -1.296 -1.515 2.057", "H -0.992 0.678 1.708", "H 0.798 -2.754 -2.908", "H 0.982 -4.054 -2.104", "H 1.075 -1.191 0.298", "H 0.694 -2.378 -0.807", "H 1.801 0.754 0.466", "H 2.945 -0.278 0.231"], "saddle 4": ["O -1.086 3.156 -0.254", "Si -0.197 1.902 0.288", "O -1.213 0.953 1.166", "O 1.054 2.497 1.152", "O 0.413 0.937 -0.883", "B 2.172 -0.204 -0.491", "O 2.127 -0.256 0.863", "F 3.048 0.655 -1.059", "F 1.785 -1.245 -1.265", "O -1.210 -0.565 -2.246", "O -0.126 -1.574 1.608", "O -1.335 -2.725 -0.606", "H -0.651 3.892 -0.710", "H -1.753 1.352 1.865", "H 1.722 1.840 1.416", "H 1.430 -0.867 1.213", "H -1.305 -1.377 -1.681", "H -0.230 0.379 -1.435", "H -2.102 -0.189 -2.309", "H -0.633 -0.731 1.611", "H -0.246 -1.963 2.488", "H -0.792 -3.455 -0.941", "H -0.875 -2.415 0.209"], "intermediate 3": ["O -0.794 1.965 1.369", "Si -1.564 0.825 0.496", "O -3.151 0.866 0.902", "O -1.524 1.125 -1.127", "O -0.851 -0.595 0.739", "B -0.680 -1.866 0.115", "O 0.538 -1.857 -0.808", "F -0.431 -2.859 1.079", "F -1.772 -2.237 -0.694", "O 2.612 -0.804 0.285", "O 0.080 -0.313 -2.823", "O 1.921 1.622 1.457", "H 0.190 1.893 1.425", "H -3.392 0.837 1.840", "H -1.945 1.930 -1.465", "H 1.368 -1.462 -0.354", "H 2.991 -1.358 0.986", "H 2.376 0.049 0.723", "H -0.548 0.281 -2.347", "H 2.241 1.649 2.374", "H -0.441 -0.730 -3.528", "H 0.381 -1.305 -1.653", "H 2.393 2.344 1.010"]}, "run_times": ["search by a learned potential (OrbMol-v2) plus a model of solvation, 4 runs (11 to 23 atoms): 67 to 1,193 s each on 16 vCPUs (AMD EPYC).", "convergence of saddles, with the descents to their ends, by B3LYP-D4 in C-PCM water, in PySCF, 5 runs (23 atoms): 363 to 1,118 s each on 8 vCPUs (AMD EPYC).", "relaxation of the lowest candidates by B3LYP-D4 in C-PCM water, in PySCF, 7 runs (23 atoms): 269 to 344 s each on 8 vCPUs (AMD EPYC).", "vibrations by B3LYP-D4 in C-PCM water, in PySCF, 11 runs (23 atoms): 387 to 739 s each on 16 vCPUs (AMD EPYC, Intel Xeon).", "def2-TZVPD single points in PySCF, in four functionals in SMD water, and in ωB97M-V also in C-PCM and a vacuum, 17 runs (2 to 23 atoms): 11 to 886 s each on 4 vCPUs (AMD EPYC, Intel Xeon).", "relaxation of the lowest candidates by B3LYP-D4 in C-PCM water, in PySCF, 9 runs (2 to 12 atoms): 12 to 188 s each on 4 vCPUs (AMD EPYC, Intel Xeon).", "vibrations by B3LYP-D4 in C-PCM water, in PySCF, 6 runs (2 to 12 atoms): 7 to 260 s each on 4 vCPUs (AMD EPYC, Intel Xeon).", "search by a learned potential (OrbMol-v2) plus a model of solvation, 3 runs (2 to 9 atoms): 11 to 208 s each on 4 vCPUs (AMD EPYC)."]}